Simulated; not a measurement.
{"series": "ZrO2 with 2 X on cation sites and 4 Nb on cation sites, in a cell of 32 formula units, stress-free", "what_changes": "the element X", "about": "These values are gathered from the members' own records, and the series may have further members that aren't given here. A pair of members is compared in the methods that have both. The methods disagree on it if two put it in opposite orders, each by more than any stated margin, and it's otherwise too close to tell if one is within that margin. Signs are counted likewise. A percentage is null where the mean size is within the margin. Agreement between methods doesn't show that they're right.", "quantities": [{"quantity": "the monoclinic (P2₁/c) phase's energy over the polar phase's, in meV per formula unit"}, {"quantity": "the tetragonal (P4₂/nmc) phase's energy over the polar phase's, in meV per formula unit"}, {"quantity": "the polar phase's gap, in eV", "methods_and_checks": ["DFT, from structures that the learned potential PET-MAD proposed. Each semilocal functional has its own relaxations, and any other method is a single point on those of r²SCAN+rVV10. The gap counts a defect's level. The nearest checks against measurements follow. The HSE06 gap, against a film of Hf0.5Zr0.5O2: 6% too high on 1 value (mark 10%). This met our marks."], "agreement": {"margin": 0.03, "all methods": {"on_each_pair's_order": {"agree": 5, "disagree": 0, "too_close_to_tell": 1}}, "r²SCAN against r²SCAN+rVV10": {"on_each_pair's_order": {"agree": 5, "disagree": 0, "too_close_to_tell": 1}, "mean_difference": 0.0325, "mean_absolute_difference_as_percent_of_the_mean_size": 1.0}, "PBEsol against r²SCAN+rVV10": {"on_each_pair's_order": {"agree": 5, "disagree": 0, "too_close_to_tell": 1}, "mean_difference": -0.4, "mean_absolute_difference_as_percent_of_the_mean_size": 12.0}, "HSE06 against r²SCAN+rVV10": {"on_each_pair's_order": {"agree": 5, "disagree": 0, "too_close_to_tell": 1}, "mean_difference": 1.06, "mean_absolute_difference_as_percent_of_the_mean_size": 31.9}}}, {"quantity": "the barrier to uniform reversal by the tetragonal structure, in meV per formula unit"}, {"quantity": "the barrier to uniform reversal across the cation planes, in meV per formula unit"}, {"quantity": "the barrier on the lowest free path found, in meV per formula unit"}, {"quantity": "the polarisation that reverses by the tetragonal structure, in μC/cm²", "methods_and_checks": ["DFT, from structures that the learned potential PET-MAD proposed. Each semilocal functional has its own relaxations, and any other method is a single point on those of r²SCAN+rVV10. The nearest checks against measurements follow, for r²SCAN+rVV10. The polarisation by the tetragonal route, against spontaneous ones inferred from Y-doped HfO2 films: 12% off on 3 values (mark 20%). This met our marks. That polarisation, against √3 times the remanent one of (111) HfO2 films with Ce, Y or Zr: 2.1 times as large on 5 values (mark 20%); the changes are 46% off; 2 of 2 go the right way. This missed our marks. A remanent value counts only the part of a film that is polar and switches."], "agreement": {"margin": 0.3, "all methods": {"on_each_pair's_order": {"agree": 3, "disagree": 3}}, "r²SCAN against r²SCAN+rVV10": {"on_each_pair's_order": {"agree": 3, "disagree": 2, "too_close_to_tell": 1}, "mean_difference": -3.55, "mean_absolute_difference_as_percent_of_the_mean_size": 6.8}, "PBEsol against r²SCAN+rVV10": {"on_each_pair's_order": {"agree": 4, "disagree": 0, "too_close_to_tell": 2}, "mean_difference": 0.675, "mean_absolute_difference_as_percent_of_the_mean_size": 1.3}}}, {"quantity": "the polarisation that reverses across the cation planes, in μC/cm²", "methods_and_checks": ["DFT, from structures that the learned potential PET-MAD proposed. Each semilocal functional has its own relaxations, and any other method is a single point on those of r²SCAN+rVV10. The nearest checks against measurements follow, for r²SCAN+rVV10. The polarisation by the tetragonal route, against spontaneous ones inferred from Y-doped HfO2 films: 12% off on 3 values (mark 20%). This met our marks. That polarisation, against √3 times the remanent one of (111) HfO2 films with Ce, Y or Zr: 2.1 times as large on 5 values (mark 20%); the changes are 46% off; 2 of 2 go the right way. This missed our marks. A remanent value counts only the part of a film that is polar and switches."], "agreement": {"margin": 0.3, "all methods": {"on_each_pair's_order": {"agree": 5, "disagree": 0, "too_close_to_tell": 1}}, "r²SCAN against r²SCAN+rVV10": {"on_each_pair's_order": {"agree": 6, "disagree": 0}, "mean_difference": 2.4, "mean_absolute_difference_as_percent_of_the_mean_size": 3.5}, "PBEsol against r²SCAN+rVV10": {"on_each_pair's_order": {"agree": 5, "disagree": 0, "too_close_to_tell": 1}, "mean_difference": -0.025, "mean_absolute_difference_as_percent_of_the_mean_size": 0.6}}}]}